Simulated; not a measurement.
{"formula": "Ni3Sn2", "space_group": "R-3m", "property": "relaxed structure and formation energy", "method": {"name": "r²SCAN", "program": "dft", "known_error": "On alloys and other crystals with few anions or none in our tests, it missed measured formation enthalpies by 0.05 eV per atom and volumes by 1.5% on average. Its competing phases and elements may have used any of our builds. Put on one zero, their energies agreed within 0.13 meV per atom in nine of ten, but about one magnetic run in fifty ended in another state."}, "notes": ["A learned potential took the relaxation's first steps, and DFT finished it. No distortion of lower symmetry was looked for, except any that an order of spins or orbitals brings, so the crystal may be unstable against one.", "The values with spin–orbit coupling rest on a further run, with no atom moved. All the others leave it out.", "The hull is built from a list of measured and predicted phases of these elements, in the same method. Most of those were relaxed by a learned potential and then loosely by DFT, which in a few left the potential's cell as it was.", "In our tests the cohesive energies of 22 transition metals missed by 0.4 eV per atom on average, and a compound carries its elements' errors in proportion.", "The states at the Fermi level are averaged over about 0.1 eV.", "A label such as Sn1 counts that element's sites, in the structure's order.", "The formation energy is relative to ferromagnetic fcc Ni and grey Sn.", "r²SCAN puts grey tin, the reference for Sn, about 0.1 eV per atom too far below white tin, the metal (against the real difference in Mehl et al., arXiv:2010.07168). So a metal's formation energy can be about 0.1 eV too high for each Sn atom, as our fit to measured intermetallics also finds, with a wide scatter. That changes its energy above the hull only where elemental Sn is a competing phase."], "values": {"formation_energy_eV_per_atom": -0.185, "energy_above_hull_meV_per_atom": 30, "cohesive_energy_eV_per_atom": 4.28, "band_gap_eV": 0.0, "states_at_fermi_level_per_eV_per_atom": 0.56, "unenhanced_sommerfeld_coefficient_mJ_per_K2_per_mol_of_atoms": 1.32, "density_g_per_cm3": 8.93, "volume_Å3_per_atom": 15.37, "magnetic_order": "none", "formation_energy_with_spin_orbit_eV_per_atom": -0.184, "band_gap_with_spin_orbit_eV": 0.0, "states_at_fermi_level_with_spin_orbit_per_eV_per_atom": 0.57, "dimensions_of_bonding": 3, "is_polar": false, "nearest_neighbours_Å": {"Ni–Ni": 2.52, "Ni–Sn": 2.58}, "neighbours": {"Ni": "6 Ni (2 at 2.52, 2 at 2.70 and 2 at 2.71 Å) and 5 Sn (1 at 2.58, 3 at 2.62 and 1 at 2.63 Å)", "Sn1": "9 Ni (6 at 2.62 and 3 at 2.63 Å)", "Sn2": "6 Ni (3 at 2.58 and 3 at 2.62 Å) and 3 Sn at 3.02 Å"}, "lowest_mixture_of_other_formulas": [{"formula": "Ni4Sn3", "space_group": "Pm", "share_of_atoms": 0.84, "formation_energy_eV_per_atom": -0.214, "structure_is_from": "the Materials Project"}, {"formula": "Ni3Sn", "space_group": "Pm-3m", "share_of_atoms": 0.16, "formation_energy_eV_per_atom": -0.129, "structure_is_from": "the Materials Project"}], "energy_above_that_mixture_meV_per_atom": 15}, "measured": ["Measured on Ni3Sn2 (phase not stated): formation enthalpy -157 kJ/mol (298 K).", "Measured on Ni3Sn2 (phase not stated): formation enthalpy -156 kJ/mol, or -0.324 eV/atom (298 K).", "Measured on Ni3Sn2 (phase not stated): formation enthalpy -156 kJ/mol (298 K)."], "structure": {"cell": {"a": 5.219, "c": 19.551}, "sites": [["Ni", "18h", 0.1608, 0.8392, 0.4415], ["Sn", "6c", 0, 0, 0.117], ["Sn", "6c", 0, 0, 0.33]], "relaxed_in": "r²SCAN", "before_relaxation": {"source": "a guess, made by putting other elements into another crystal's structure, and relaxing or resizing it with learned potentials", "space_group": "R-3m", "cell": {"a": 5.219, "c": 19.515}, "sites": [["Ni", "18h", 0.1613, 0.8387, 0.4419], ["Sn", "6c", 0, 0, 0.116], ["Sn", "6c", 0, 0, 0.3302]]}}, "notes_on_the_results": {"notes": ["The crystal lies 30 meV per atom above another structure of this formula, one from the Materials Project in space group Pnma. That structure has a formation energy of −0.215 eV per atom and 14.9 Å³ per atom, and is listed with 20 atoms in its primitive cell. On its own mesh of k-points, that structure's gap is zero in r²SCAN. The Materials Project or the COD lists a sample in that space group.", "The relaxed crystal is itself among the listed phases, one built by analogy with a form of Fe₃Sn₂.", "No lower state came from starting with parallel or opposed spins."]}, "run_times": {"relaxation_and_ground_state": ["The learned potential PET-OMat, first guess at the structure, which DFT may not use (10 atoms): 7 s on 4 vCPUs (Intel Xeon).", "r²SCAN single point, 9 runs (10 atoms): from 10 s (245 k-points, light settings) to 38 s (245 k-points, spin-polarised, light settings) on 4 vCPUs (Intel Xeon), summing to 2.9 min.", "r²SCAN single point, 4 runs (spin-polarised, light settings): from 9 s (20 atoms, 121 k-points) to 29 s (20 atoms, 128 k-points) on 16 vCPUs (Intel Xeon), summing to 78 s.", "r²SCAN relaxation (10 atoms, 245 k-points, 5 steps): 6 s on 16 vCPUs (Intel Xeon).", "r²SCAN single point with band energies (10 atoms, 320 k-points, bands at 165 k-points): 17 s on 16 vCPUs (Intel Xeon).", "r²SCAN single point with density of states (10 atoms, 196 k-points, 1,568-point k-mesh for the density of states): 8 s on 16 vCPUs (Intel Xeon).", "r²SCAN+SOC single point with density of states (10 atoms, 196 k-points, 1,568-point k-mesh for the density of states): 40 s on 16 vCPUs (Intel Xeon).", "Together these used 52 vCPU-minutes."]}}